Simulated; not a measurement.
{"formula": "PbAlO(BO3)", "space_group": "Pnma", "property": "relaxed structure and ground state", "method": {"name": "r²SCANh", "program": "dft", "in_general": "The crystal is relaxed with density functional theory in a plane-wave PAW code, using r²SCANh, a hybrid of r²SCAN with a tenth of exact exchange, with spin. DFT starts from a learned potential's guess (PET-MAD or PET-OMat) where that lies near the starting structure, and from the starting structure too where the guess goes far. A few collinear magnetic orders are tried wherever a moment survives, and the relaxation keeps the starting symmetry unless such an order lowers it. All this is at 0 K, for perfectly ordered crystals, without zero-point energy, spin–orbit coupling, a Hubbard U or long-range dispersion forces. Here r²SCAN relaxes each crystal first and searches its magnetic orders. r²SCANh then relaxes it again on a coarser k-mesh, and its energy is corrected to the usual mesh by the change that r²SCAN shows between the two. That leaves an error of about 2 meV per atom in an insulator, and up to 20 in a metal. Where both functionals give a crystal no moments and a gap of over 0.15 eV, and r²SCAN shows that the coarser mesh displaces its structure, that is corrected in the same way.", "caveats": ["Spin–orbit coupling, which is left out, may narrow this gap. In our tests on 186 insulators with lead, pooled over methods from PBE and r²SCAN to hybrids and G₀W₀, it took 0.3 eV off the gap in the median, and up to 1.4."]}, "structure": {"cell": {"a": 7.039, "b": 5.729, "c": 8.006}, "sites": [["Pb", "4c", 0.0714, 0.25, 0.3621], ["Al", "4a", 0, 0, 0], ["B", "4c", 0.2705, 0.25, 0.7569], ["O", "4c", 0.163, 0.25, 0.8999], ["O", "4c", 0.4027, 0.25, 0.3881], ["O", "8d", 0.1728, 0.5436, 0.1843]], "relaxed_in": "r²SCANh", "starting_structure": "a measured one from the Crystallography Open Database", "before_relaxation": {"space_group": "Pnma", "cell": {"a": 6.921, "b": 5.713, "c": 8.021}, "sites": [["Pb", "4c", 0.0623, 0.25, 0.3619], ["Al", "4a", 0, 0, 0], ["B", "4c", 0.2701, 0.25, 0.7585], ["O", "4c", 0.1669, 0.25, 0.9039], ["O", "4c", 0.4002, 0.25, 0.3885], ["O", "8d", 0.1722, 0.5436, 0.1844]]}}, "values": {"volume_Å3_per_atom": 11.53, "density_g_per_cm3": 6.36, "formation_energy_eV_per_atom": -2.546, "band_gap_eV": 4.1, "least_direct_gap_eV": 4.2, "magnetic_order": "none"}, "measured": ["Measured at an unlisted temperature: a = 6.921 Å, b = 5.713 Å and c = 8.021 Å (Park et al., Solid State Sciences 5, 565, 2003; COD 1533961). The relaxed volume is 1.8% larger. In the measured cell, the relaxed fractional coordinates put every atom within 0.07 Å of its measured place."], "notes_on_the_results": {"notes": ["Relaxed PbAlO(BO₃): space group Pnma, 28 atoms in the primitive cell, 11.53 Å³ per atom, 6.36 g/cm³", "Neighbours: Pb has 4 O (2 at 2.32, 1 at 2.33 and 1 at 2.34 Å) [PbO₄, all to one side, with angles of 68, 75, 93 and 126°]. Al has 6 O (2 at 1.82, 2 at 1.93 and 2 at 2.00 Å) [AlO₆ octahedron, angles 81 to 99°]. B has 3 O (1 at 1.37 and 2 at 1.38 Å). O1 has 1 B at 1.37 Å and 2 Al at 2.00 Å. O2 has 2 Al at 1.82 Å (104° apart) and 2 Pb at 2.33 and 2.34 Å. O3 has 1 B at 1.38 Å, 1 Al at 1.93 Å (B–O–Al 128°) and 1 Pb at 2.32 Å. The shortest Al–Al distance is 2.86 Å, Pb–Al 3.27 Å and Pb–Pb 3.75 Å.", "Formation energy: −2.546 eV per atom, from fcc Pb (space group Fm-3m), fcc Al (space group Fm-3m), α-rhombohedral B (space group R-3m) and O₂ molecules.", "Magnetism: no moments.", "r²SCAN had relaxed the crystal to 11.60 Å³ per atom.", "Band gap (r²SCANh): 4.10 eV, indirect, from Γ to a point near k = (0, 0.2, 0.25). At their nearest, the two edges' k-points lie 0.29 Å⁻¹ apart. The least direct gap is 4.20 eV, at a point near k = (0, 0.13, 0). Spin–orbit coupling, which is left out, may narrow this gap. In our tests on 186 insulators with lead, pooled over methods from PBE and r²SCAN to hybrids and G₀W₀, it took 0.3 eV off the gap in the median, and up to 1.4. On this structure r²SCAN's gap is 3.46 eV, and its least direct gap is 3.57 eV. Here k is in the reciprocal axes of the conventional cell."]}, "run_times": {"this_calculation": ["r²SCAN single point, 3 runs (28 atoms): from 5 s (12 k-points) to 23 s (120 k-points) on 4 vCPUs, summing to 46 s.", "r²SCAN single point (28 atoms, 120 k-points): 6 s on 16 vCPUs (AMD EPYC).", "r²SCAN relaxation (28 atoms, 36 k-points, 6 steps): 18 s on 4 vCPUs (Intel Xeon 6975P-C).", "r²SCANh relaxation (28 atoms, 12 k-points, 5 steps): 23 s on 16 vCPUs (AMD EPYC).", "r²SCAN single point with band energies, 4 runs (28 atoms, 36 k-points): from 9 s (bands at 14 k-points) to 35 s (bands at 56 k-points) on 4 vCPUs, summing to 71 s.", "r²SCANh single point with band energies (28 atoms, 16 k-points, bands at 2 k-points): 17 s on 16 vCPUs (AMD EPYC).", "Together these used 21 vCPU-minutes."]}}